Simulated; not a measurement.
{"formula": "Rh2SbTe2", "space_group": "P6_3/mmc", "property": "plasma frequency and Fermi velocity", "method": {"name": "r²SCAN+rVV10", "program": "The DFT code and BoltzTraP2 26.3.1", "known_error": "In our tests on 28 metals, its plasma frequencies missed the measured ones by 13% in the median and were mostly too high, most of all in the magnets Fe and FeSn, at 1.7 and 2.6 times the measured."}, "notes": ["BoltzTraP2 interpolated the bands from 224 irreducible k-points. The sums over the Fermi surface are at 300 K, without spin–orbit coupling. The plasma frequency is Drude's, unscreened. All electrons are taken to have one mean free path λ, which isn't calculated. Correlations that make electrons heavier are left out."], "values": {"plasma_frequency_eV": 4.33, "rms_fermi_velocity_1e5_m_per_s": 6.34, "resistivity_times_mean_free_path_1e-16_ohm_m2": 17.1, "lowest_plasma_frequency_eV": 3.2, "highest_plasma_frequency_eV": 4.8, "resistivity_times_mean_free_path_along_best_axis_1e-16_ohm_m2": 13.8, "resistivity_times_mean_free_path_along_worst_axis_1e-16_ohm_m2": 32.3}, "structure": {"cell": {"a": 3.94, "c": 16.426}, "sites": [["Rh", "4e", 0, 0, 0.1648], ["Sb", "2c", "1/3", "2/3", 0.25], ["Te", "4f", "1/3", "2/3", 0.5813]], "relaxed_in": "r²SCAN+rVV10", "starting_structure": "a calculated one from the Alexandria database"}, "ground_state": {"method": "r²SCAN+rVV10", "program": "dft", "energy_above_hull_meV_per_atom": 46, "magnetic_order": "none"}, "notes_on_the_results": {"notes": ["The plasma frequency is 4.80 eV in the ab plane and 3.20 along c, with a root mean square of 4.33. On their own k-mesh, these sums have 0.39 states per eV and atom at the Fermi level.", "The resistivity times λ is 13.8 × 10⁻¹⁶ Ω m² in the ab plane and 32.3 along c, with a harmonic mean of 17.1."]}, "run_times": {"this_property": ["r²SCAN+rVV10 single point with band energies (10 atoms, 300 k-points, bands at 38 k-points): 25 s on 4 vCPUs (AMD EPYC).", "r²SCAN+rVV10 single point with band energies, 4 runs (10 atoms, 300 k-points): from 10 s (bands at 99 k-points) to 27 s (bands at 320 k-points) on 16 vCPUs (AMD EPYC), summing to 68 s.", "BoltzTraP2, band interpolation and Boltzmann transport, 3 runs (10 atoms, 10 bands): from 4 s (224 irreducible k-points) to 5 s (99 irreducible k-points) on 4 vCPUs (Intel Xeon), summing to 14 s.", "Together these used 21 vCPU-minutes."]}}